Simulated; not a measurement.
{"formula": "Zn2Ge2As3P", "space_group": "C2", "property": "spin–orbit splittings at the band edges", "method": {"name": "r²SCAN with spin–orbit coupling", "program": "dft", "known_error": "In our tests on 11 semiconductors with no atom heavier than tellurium, r²SCAN's split-off energies were typically 5% under the measured ones (in Carrier and Wei, arXiv:cond-mat/0403409), while its gaps are usually too narrow, and its spin splittings have had only one test against measurement (Sakano et al., arXiv:1205.3005)."}, "notes": ["The bands, and so the gap, were made self-consistent with spin–orbit coupling, with no atom moved."], "values": {"r²SCAN_gap_without_the_coupling_eV": 0.91, "r²SCAN_gap_with_the_coupling_eV": 0.85, "valence_top_at": "Γ", "conduction_bottom_at": "Γ", "valence_split_off_energy_eV": 0.25, "valence_spin_splitting_meV": 3, "valence_spin_splitting_coefficient_α_eV_Å": 0.32, "conduction_spin_splitting_meV": 1, "conduction_spin_splitting_coefficient_α_eV_Å": 0.24}, "structure": {"cell": {"a": 12.392, "b": 5.625, "c": 5.605, "beta": 116.63}, "sites": [["Zn", "4c", 0.1208, 0, 0.8613], ["Ge", "4c", 0.1236, 0.4862, 0.3787], ["As", "2a", 0, 0.7393, 0], ["As", "4c", 0.2499, 0.2405, 0.2488], ["P", "2b", 0, 0.2484, 0.5]], "relaxed_in": "r²SCAN", "starting_structure": "a calculated one from the Open Quantum Materials Database"}, "ground_state": {"method": "r²SCAN", "program": "dft", "energy_above_hull_meV_per_atom": 3, "magnetic_order": "none"}, "notes_on_the_results": {"notes": ["Without the coupling, the valence edge at Γ has three levels within 95 meV. With it, the second pair of levels there lies 63 meV lower than the first, and the third 288 meV lower. That fits one threefold level which the crystal field has split, with a split-off energy of 247 meV, though the levels' orbitals weren't examined.", "Without the coupling, the conduction edge isn't a threefold level that lies clear of the other bands, so it gets no split-off energy.", "Spins at the valence edge: the band's two branches lie 3.3 meV apart. The edge lies 0.007 Å⁻¹ from Γ, where time reversal makes them meet, and under 1 meV higher than the band there. Near Γ they part by 2αk, with a linear coefficient α of 0.32 eV Å roughly along [1 0 2], 0.17 along [0 1 0], and 0.11 at right angles to both. The spins mix Rashba's pattern with a radial one. Their component along any one axis makes up at most 69% of their squared length, with each direction of k weighted by its splitting squared.", "Spins at the conduction edge: the band's two branches lie 1.4 meV apart. Near Γ they part by 2αk, with a linear coefficient α of 0.24 eV Å roughly along [1 0 1], 0.19 roughly along [0 0 1], and next to nothing at right angles to both. The spins circle round the point at right angles to k, in Rashba's pattern. Their component along any one axis makes up at most 61% of their squared length, with each direction of k weighted by its splitting squared.", "The remaining notes are on the crystal's structure and ground state.", "At its size, the gap in r²SCAN is typically 20 to 40% too narrow, by our tests, and can be under half the real one."]}, "run_times": {"this_property": ["r²SCAN+SOC single point with band energies (8 atoms, 96 k-points, with a search for the band edges): 95 s on 16 vCPUs (AMD EPYC)."]}}